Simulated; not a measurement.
{"formula": "Ni2Pt8Au", "space_group": "C2/m", "property": "magnetocrystalline anisotropy and orbital moments", "method": {"name": "r²SCAN with spin–orbit coupling, in the projected form, by second variation, summed by tetrahedra", "program": "dft", "known_error": "On 20 ferromagnetic metals in our tests, given their measured structures and orders, it had the measured easy direction for 16 and the anisotropy constant within a factor of two for 10, but another order can reverse its sign. r²SCAN has no unique form for spins that can tilt. On 60 random magnets with small cells, in the DFT code but with smearing, older PAW data and coarser k-meshes, the spin–orbit part in its multicollinear form, which we trust less, differed from the projected form's by a median of 21%, and had the other sign for 6. In the projected form, second variation came within 10% of self-consistent runs for 56 of the 58 of those that had both."}, "notes": ["The anisotropy field is 2K/M, the magnetic hardness is √(K/μ₀M²), and the bound on the energy product is for a coercivity as large as that field.", "With so heavy an element, second variation can be a third off a self-consistent result.", "The anisotropy is for 0 K, and includes the dipolar energy. We haven't tested the orbital moments against measurements.", "An element's sites are numbered as they come in the structure.", "The remaining notes are on the crystal's structure and ground state.", "r²SCAN can give a metal moments that are too large, or that the real one lacks, and can choose the wrong order."], "structure": {"cell": {"a": 14.109, "b": 3.87, "c": 6.212, "beta": 106.05}, "sites": [["Ni", "4i", 0.2724, 0, 0.3602], ["Pt", "4i", 0.0991, 0, 0.4641], ["Pt", "4i", 0.1839, 0, 0.919], ["Pt", "4i", 0.3537, 0, 0.7924], ["Pt", "4i", 0.451, 0, 0.2769], ["Au", "2a", 0, 0, 0]], "relaxed_in": "r²SCAN", "starting_structure": "a calculated one from the Alexandria database"}, "values": {"anisotropy_constant_MJ_per_m3": 1.55, "anisotropy_energy_meV_per_magnetic_atom": 0.79, "easy_axis": "b", "hard_axis": "[1 0 0.57]", "direction_is_clear_of_the_k_point_error": true, "anisotropy_field_T": 14, "magnetic_hardness_parameter": 4.87, "bound_on_the_energy_product_kJ_per_m3": 16, "spin_magnetisation_T": 0.29, "orbital_moments_μB": {"spins along b": {"Ni": 0.003, "Pt1": 0.073, "Pt2": 0.058, "Pt3": 0.072, "Pt4": 0.045, "Au": 0.003}, "spins along [0.01 0 1]": {"Ni": 0.014, "Pt1": 0.057, "Pt2": 0.046, "Pt3": 0.06, "Pt4": 0.049, "Au": 0.006}}}, "ground_state": {"method": "r²SCAN", "program": "dft", "energy_above_hull_meV_per_atom": 36, "magnetic_order": "ferromagnetic"}, "notes_on_the_results": {"notes": ["Spin–orbit coupling is added to the collinear state by second variation. In r²SCAN the spin moments within atomic spheres are Ni 1.17, Pt1 0.24, Pt2 0.21, Pt3 0.28, Pt4 0.18 μB.", "The easiest direction is b. Spins along [0.01 0 1] cost 0.79 meV per magnetic atom more, and along [1 0 0.57], the hardest, 1.82. The barrier between the first two is K = 1.55 MJ/m³, to within about 0.08 from the k-points and how they are summed.", "In meV per magnetic atom, the energy along [0.01 0 1] less that along b is made of +0.86 from spin–orbit coupling in second variation with smearing, −0.08 from removing the smearing and +0.00 from the dipolar fields between the atoms (without a sample's shape). Half the change in each element's spin–orbit energy is Ni −0.10, Pt +0.58, Au −0.12. That splits what two elements cause together equally between them, and would add up to the first part if second order were exact. Here the shares add up to +0.37, which is far from it, so they are at best a rough guide to which element causes the anisotropy.", "Orbital moments are means over a site's atoms, projected on orthogonalised (Löwdin) atomic orbitals, in second variation, and positive where parallel to the atom's spin.", "The dipolar part is summed over the spin density of the run without spin–orbit coupling. It leaves out each atom's field on itself, taking an atom to be all the points that lie nearest to it.", "In its projected form, r²SCAN sees the spin density only along the direction that is being tested, so a tilt of the spins away from that direction has no exchange field.", "The finest k-mesh has 7,290 points. The directions' energies are summed on it by tetrahedra, which have no smearing but converge more slowly with the k-mesh. The density, the spin and orbital moments and the elements' shares have a Gaussian smearing of 0.1 eV. The PAW data and the cutoff, of 627 eV, are the defaults of the DFT code."]}, "run_times": {"this_property": ["r²SCAN single point (11 atoms, 270 k-points, spin-polarised): 53 s on 8 vCPUs (Intel Xeon).", "NumPy and SciPy, dipolar sum over the spin density: 4 s on 8 vCPUs (Intel Xeon).", "r²SCAN single point with force-theorem magnetic anisotropy, continued from the converged state, 2 runs (11 atoms, 270 k-points, spin-polarised): 5.3 min (2,160-point k-mesh for the non-self-consistent bands) and 22 min (7,290-point k-mesh for the non-self-consistent bands) on 8 vCPUs (Intel Xeon).", "Together these used 3.8 vCPU-hours."]}}